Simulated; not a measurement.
{"material": "Fm-3m HoAs(100) on Pbam Ru₅Si₃(010)", "family": "joints between two conductors", "design": {"substrate": "Ru5Si3", "film": "HoAs", "fit": 1}, "method": "One abrupt interface between two stoichiometric slabs in vacuum, at 0 K, with the film strained to the substrate. Indices are on the axes of each space group's standard setting. Each crystal was relaxed beforehand in r²SCAN+rVV10 in VASP. The learned potential PET-MAD ranked its faces and endings, and with D3 chose the arrangement, and but for magnetic metals and some other magnets set the film's thinning and inner displacements and each slab's far face, which DFT holds as they are. r²SCAN+rVV10 in our DFT code (PAW, 480 eV, dipole correction) relaxed up to 6 Å on each side of the interface, and the same atoms of each slab alone, for up to three pairs of endings. The values are those of the pair with the highest work of separation less the cost of its two cuts, which is the potential's less what the bare slabs gain in DFT.", "check_against_measurements": {"summary": "The works were compared with published values for 30 pairs. The 6 pairs of solid elements, whose values rest on estimated surface energies, were 0.27 J/m² off (root mean square), but the 24 of a metal on a carbide, nitride or boride, mostly measured as liquid drops and then raised by 28% (the median by which the solid metals' calculated surface energies exceed their liquids' measured surface tensions), were 1.3 J/m² too high on average, and their differences hardly beat predicting none (1.15 against 1.26 J/m²). The work functions of 41 faces, nearly all of elements, were 0.31 eV off, and 0.11 eV too low on average. Works between other compounds, and the distance, are unchecked. About a fifth of the library was added after this comparison: most of its magnets, ordered alloys and semimetals, every crystal of over 24 atoms, and those with Pr, Nd or a noble gas.", "properties": {"work of separation": {"bar": "missed, with an error in a change of 1.18 J/m², against a bar of 0.45 and 1.44 for predicting no change", "least_change_taken_as_resolved": "1.45 J/m²"}, "contact potential": {"bar": "missed, with an error in a change of 0.41 eV, against a bar of 0.30 and 0.82 for predicting no change", "least_change_taken_as_resolved": "0.45 eV"}}}, "known_limit": "Where our DFT code holds a lanthanide's 4f shell in the core, it uses pslibrary's PAW files with an added f projector. That projector was set by agreement with VASP, so a repeat in VASP isn't wholly independent.", "warnings": ["The 4f electrons of Ho are held in the core, as for a trivalent atom, by pslibrary's PAW files with an added f projector that was set by agreement with VASP.", "Nothing tests how far the two crystals would react in time, or whether this interface could be grown. Other faces, endings or oxygen contents can give very different values."], "caution": "Some of these results are doubtful; see the notes after them.", "substrate": {"formula": "Ru5Si3", "space_group": "Pbam", "lattice_lengths_A": [5.232, 9.775, 4.016], "face": "(010)", "cells_in_the_ending": 1, "outer_planes_before_relaxing": "RuSi, RuSi at 1.2 Å, Ru at 2.2 Å, Ru at 2.7 Å", "on_the_relaxed_bare_face": "each element's outermost atom lies at a depth of 0.0 Å for Si and 0.1 Å for Ru", "bare_work_function_eV": 4.59}, "film": {"formula": "HoAs", "space_group": "Fm-3m", "lattice_lengths_A": [5.763, 5.763, 5.763], "face": "(100)", "cells_in_the_ending": 1, "outer_planes_before_relaxing": "HoAs, HoAs at 2.9 Å", "on_the_relaxed_bare_face": "each element's outermost atom lies at a depth of 0.0 Å for As and 0.2 Å for Ho", "note": "The lattice lengths are the unstrained crystal's, and the bare levels the strained film's.", "bare_work_function_eV": 4.01}, "fit": "4 cells of HoAs(100) on 3 of Ru₅Si₃(010), with [011] along [001], in 63.0 Å² and 104 atoms; the film is strained by −1.5% and −3.7% in the plane and +0.9% along its normal", "values": {"work_of_separation_J_per_m2": 2.37, "shortest_distance_across_A": 2.39, "contact_potential_eV": -0.58}, "standard_errors": {}, "definitions": {"work_of_separation_J_per_m2": "The energy to part the interface into two relaxed slabs, with the film still strained.", "shortest_distance_across_A": "The shortest distance between an atom of the substrate and one of the film.", "contact_potential_eV": "The film's work function less the substrate's, on the bare faces that join."}, "search": ["the learned potential PET-MAD, with D3's dispersion, relaxed 30 placings of 3 pairs of endings, and has a work of separation of 2.51 J/m² for this one", "Ru₅Si₃ ends, before relaxing and in one cell of its face, in RuSi, RuSi at 1.2 Å, Ru at 2.2 Å, Ru at 2.7 Å", "HoAs ends, before relaxing and in one cell of its face, in HoAs, HoAs at 2.9 Å", "the potential has no spin, and was given Y in place of Ho"], "other_endings": ["in the same DFT with Ru₅Si₃ ending in RuSi, Ru at 1.2 Å, Ru at 1.6 Å, RuSi at 2.6 Å, which ranks 0.23 J/m² behind: contact potential −0.69 eV and work of separation 2.11 J/m², with a bare work function of 4.70 eV for Ru₅Si₃ and As–Ru nearest across (its joined cell's furthest atom, of Ru, moved 0.76 Å)", "in the same DFT with Ru₅Si₃ ending in RuSi, RuSi at 1.3 Å, RuSi at 2.5 Å, which ranks 0.33 J/m² behind: contact potential −0.82 eV and work of separation 2.28 J/m², with a bare work function of 4.83 eV for Ru₅Si₃ and As–Ru nearest across (its joined cell's furthest atom, of Si, moved 0.43 Å)"], "bonding": "shortest distance across 2.39 Å (As–Si, the film's atom first); contacts within 1.17 times their covalent radii and 0.7 Å of both atoms' shortest: As–Si 3.2 per nm² at 2.39–2.45 Å, As–Ru 6.3 per nm² at 2.45–2.79 Å, Ho–Ru 7.9 per nm² at 2.96–3.59 Å, Ho–Si 11.1 per nm² at 3.08–3.44 Å", "structure": {"cell_A": [[4.016, 0.0, 0.0], [0.0, 15.695, 0.0], [0.0, 0.0, 38.4]], "symbols": "Ru Si Ru Ru Si Ru Ru Si Ru Si Ru Ru Si Ru Ru Si Ru Si Ru Ru Si Ru Ru Si Ru Si Ru Ru Si Ru Ru Si Ru Si Ru Ru Si Ru Ru Si Ru Si Ru Ru Si Ru Ru Si Ru Si Ru Ru Si Ru Ru Si Ru Si Ru Ru Si Ru Ru Si Ru Si Ru Ru Si Ru Ru Si Ho As Ho As Ho As Ho As Ho As Ho As Ho As Ho As Ho As Ho As Ho As Ho As Ho As Ho As Ho As Ho As", "substrate_atoms": 72, "positions_from_the_learned_potential_A": [[2.01, 4.87, 7.12], [2.01, 2.36, 7.2], [0.0, 0.76, 7.89], [4.01, 3.3, 8.3], [2.01, 4.41, 9.38], [2.01, 1.72, 9.56], [0.0, 15.66, 10.5], [0.0, 2.63, 10.58], [2.01, 3.49, 11.68], [2.01, 0.68, 11.9], [0.0, 1.79, 12.79], [0.0, 4.41, 13.24], [2.01, 3.3, 14.12], [2.01, 0.87, 14.39], [4.02, 2.61, 15.39], [4.02, 15.66, 15.41], [2.01, 4.34, 16.47], [2.01, 1.91, 16.73], [0.0, 0.78, 17.57], [0.0, 3.38, 17.95], [2.01, 4.35, 18.98], [2.01, 1.75, 19.19], [0.0, 15.62, 20.17], [0.0, 2.44, 20.09], [2.01, 10.1, 7.12], [2.01, 7.59, 7.2], [0.0, 5.99, 7.89], [4.01, 8.53, 8.3], [2.01, 9.64, 9.38], [2.01, 6.96, 9.56], [0.0, 5.2, 10.5], [0.0, 7.86, 10.58], [2.01, 8.72, 11.68], [2.01, 5.91, 11.9], [0.0, 7.02, 12.79], [0.0, 9.64, 13.24], [2.01, 8.53, 14.12], [2.01, 6.1, 14.39], [0.0, 7.87, 15.46], [4.02, 5.25, 15.42], [2.01, 9.6, 16.58], [2.01, 7.19, 16.82], [0.0, 6.02, 17.62], [4.02, 8.65, 18.27], [2.01, 9.89, 19.06], [2.01, 6.72, 19.24], [4.02, 4.9, 20.26], [4.01, 7.4, 20.21], [2.01, 15.33, 7.12], [2.01, 12.82, 7.2], [0.0, 11.22, 7.89], [4.01, 13.77, 8.3], [2.01, 14.87, 9.38], [2.01, 12.19, 9.56], [0.0, 10.43, 10.5], [0.0, 13.09, 10.58], [2.01, 13.96, 11.68], [2.01, 11.14, 11.9], [0.0, 12.25, 12.79], [0.0, 14.87, 13.24], [2.01, 13.76, 14.12], [2.01, 11.33, 14.39], [0.0, 13.03, 15.44], [4.02, 10.43, 15.47], [2.01, 14.79, 16.48], [2.01, 12.39, 16.86], [0.0, 11.25, 17.7], [4.02, 13.87, 18.03], [2.01, 14.99, 18.97], [2.01, 12.3, 19.34], [0.0, 10.53, 20.38], [0.0, 13.12, 20.25], [0.0, 8.48, 31.12], [2.01, 10.45, 31.28], [2.01, 10.44, 28.3], [0.0, 8.48, 28.27], [0.0, 8.48, 25.35], [2.01, 10.44, 25.39], [2.01, 10.49, 22.5], [4.01, 8.59, 22.29], [0.0, 4.56, 31.12], [2.01, 6.52, 31.28], [2.01, 6.52, 28.3], [0.0, 4.56, 28.27], [0.01, 4.56, 25.4], [2.01, 6.55, 25.34], [2.01, 6.5, 22.31], [4.01, 4.6, 22.67], [0.0, 0.64, 31.12], [2.01, 2.6, 31.28], [2.01, 2.6, 28.3], [0.0, 0.63, 28.27], [0.0, 0.63, 25.36], [2.01, 2.6, 25.37], [2.01, 2.63, 22.37], [4.01, 0.64, 22.56], [0.0, 12.41, 31.12], [2.01, 14.37, 31.28], [2.01, 14.37, 28.3], [0.0, 12.41, 28.27], [0.0, 12.42, 25.4], [2.01, 14.36, 25.34], [2.01, 14.38, 22.26], [4.01, 12.35, 22.54]], "relaxed_positions_A": [[2.01, 4.87, 7.12], [2.01, 2.36, 7.2], [0.0, 0.76, 7.89], [4.01, 3.3, 8.3], [2.01, 4.41, 9.38], [2.01, 1.72, 9.56], [0.0, 15.66, 10.5], [0.0, 2.63, 10.58], [2.01, 3.49, 11.68], [2.01, 0.68, 11.9], [0.0, 1.79, 12.79], [0.0, 4.41, 13.24], [2.01, 3.3, 14.12], [2.01, 0.87, 14.39], [4.02, 2.61, 15.38], [4.02, 15.68, 15.41], [2.01, 4.35, 16.46], [2.01, 1.93, 16.77], [0.0, 0.8, 17.59], [0.0, 3.41, 17.96], [2.01, 4.47, 18.9], [2.01, 1.84, 19.24], [0.0, 15.7, 20.21], [0.0, 2.48, 20.13], [2.01, 10.1, 7.12], [2.01, 7.59, 7.2], [0.0, 5.99, 7.89], [4.01, 8.53, 8.3], [2.01, 9.64, 9.38], [2.01, 6.96, 9.56], [0.0, 5.2, 10.5], [0.0, 7.86, 10.58], [2.01, 8.72, 11.68], [2.01, 5.91, 11.9], [0.0, 7.02, 12.79], [0.0, 9.64, 13.24], [2.01, 8.53, 14.12], [2.01, 6.1, 14.39], [-0.0, 7.87, 15.46], [4.02, 5.27, 15.42], [2.01, 9.61, 16.6], [2.01, 7.22, 16.88], [0.0, 6.03, 17.63], [4.02, 8.69, 18.28], [2.01, 9.95, 19.06], [2.01, 6.77, 19.32], [4.02, 4.93, 20.26], [4.02, 7.46, 20.26], [2.01, 15.33, 7.12], [2.01, 12.82, 7.2], [0.0, 11.22, 7.89], [4.01, 13.77, 8.3], [2.01, 14.87, 9.38], [2.01, 12.19, 9.56], [0.0, 10.43, 10.5], [0.0, 13.09, 10.58], [2.01, 13.96, 11.68], [2.01, 11.14, 11.9], [0.0, 12.25, 12.79], [0.0, 14.87, 13.24], [2.01, 13.76, 14.12], [2.01, 11.33, 14.39], [0.0, 13.05, 15.45], [4.02, 10.45, 15.47], [2.01, 14.83, 16.5], [2.01, 12.44, 16.91], [0.0, 11.28, 17.71], [4.02, 13.92, 18.05], [2.01, 15.09, 18.98], [2.01, 12.33, 19.37], [0.0, 10.56, 20.42], [0.0, 13.16, 20.26], [0.0, 8.47, 31.13], [2.01, 10.44, 31.29], [2.01, 10.43, 28.31], [-0.0, 8.47, 28.28], [0.0, 8.46, 25.4], [2.01, 10.43, 25.43], [2.01, 10.49, 22.59], [4.02, 8.6, 22.36], [0.0, 4.55, 31.13], [2.01, 6.51, 31.29], [2.01, 6.51, 28.31], [-0.0, 4.55, 28.28], [0.0, 4.56, 25.43], [2.01, 6.54, 25.37], [2.01, 6.5, 22.38], [4.02, 4.58, 22.68], [0.0, 0.63, 31.13], [2.01, 2.59, 31.29], [2.01, 2.59, 28.31], [-0.0, 0.62, 28.28], [0.0, 0.62, 25.4], [2.01, 2.59, 25.41], [2.01, 2.6, 22.47], [4.02, 0.62, 22.61], [0.0, 12.4, 31.13], [2.01, 14.36, 31.29], [2.01, 14.36, 28.31], [-0.0, 12.4, 28.28], [0.0, 12.41, 25.44], [2.01, 14.35, 25.37], [2.01, 14.35, 22.34], [4.02, 12.34, 22.56]], "largest_force_eV_per_A": 0.051}, "notes_on_the_results": {"warnings": ["HoAs has few states at its Fermi level, which its faces, strain or doping can therefore move, and it's calculated without spin–orbit coupling."]}, "run_times": ["structure search with the learned potential PET-MAD and D3 (104 atoms): 170 s on 16 vCPUs (AMD EPYC).", "r²SCAN+rVV10 relaxation of a slab in our DFT code, 7 runs (32 to 104 atoms): 74 to 453 s each on 16 vCPUs (AMD EPYC, Intel Xeon).", "r²SCAN+rVV10 single point of a slab in our DFT code, 3 runs (104 atoms): 380 to 421 s each on 60 vCPUs (Intel Xeon).", "r²SCAN+rVV10 single point of a slab in our DFT code, 4 runs (32 to 72 atoms): 147 to 271 s each on 16 vCPUs (AMD EPYC, Intel Xeon)."]}